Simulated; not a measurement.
{"formula": "RbTbCdTe3", "space_group": "Cmcm", "property": "large polarons", "method": {"name": "r²SCAN+rVV10, by Fröhlich's model and Feynman's solution of it, from the band masses, the Born charges and the vibrations at Γ, with the response to a field in r²SCAN", "program": "our DFT code", "known_error": "In our tests on six simple semiconductors and halides, the electrons' coupling lay within 20% of the value that follows from measurements in five (listed by Devreese, arXiv:cond-mat/0004497) and was half of it in CuCl (whose measured phonon we took from memory), and holes, edges of d or f bands and compounds of Pb, Bi or Po weren't tested; none of those tests used our PAW files with 4f in the core."}, "notes": ["Spin–orbit coupling is left out. Where an edge is made of the levels of Te, other than s levels, it can change that carrier's mass severalfold, and the other values change with the mass.", "With 4f held in the core, the band edges are those of the other electrons, and the real crystal may have a 4f level between them.", "Masses are in electron masses, at the polar phonons' energy from each band edge, and α is the Fröhlich coupling. The model leaves out short-range forces, which can trap a carrier whatever its α.", "Here k is in the reciprocal vectors of the cell that is given.", "The remaining notes are on the crystal's structure and ground state.", "Tb is calculated as trivalent, with its 4f electrons held in the core, so their moment and levels are left out. Its PAW file is pslibrary's, regenerated with an added f projector that was set by agreement with VASP.", "The gap in r²SCAN+rVV10 is typically 20 to 30% too narrow, by our tests.", "With spin–orbit coupling a gap in r²SCAN+rVV10 is usually too narrow, so it needn't be nearer the real one than the gap without.", "The ground state's values with spin–orbit coupling are our DFT code's without it, plus the changes that VASP finds in r²SCAN, since our DFT code can't add it with our PAW files that hold 4f electrons in the core."], "caution": "Some of these results are doubtful; see the notes after them.", "structure": {"cell": {"a": 4.488, "b": 15.999, "c": 11.753}, "sites": [["Rb", "4c", 0, 0.2484, 0.25], ["Tb", "4a", 0, 0, 0], ["Cd", "4c", 0, 0.5389, 0.25], ["Te", "4c", 0, 0.9289, 0.25], ["Te", "8f", 0, 0.3695, 0.5484]], "relaxed_in": "r²SCAN+rVV10", "starting_structure": "a calculated one from the Open Quantum Materials Database"}, "values": {"electron_frohlich_coupling": null, "electron_polaron_binding_meV": null, "electron_polaron_mass_m_e": null, "hole_frohlich_coupling": 1.62, "hole_polaron_binding_meV": 27, "hole_polaron_mass_m_e": 0.59, "mean_longitudinal_polar_phonon_meV": 17}, "ground_state": {"method": "r²SCAN+rVV10", "program": "our DFT code", "energy_above_hull_meV_per_atom": 0, "magnetic_order_without_4f_moments": "none"}, "notes_on_the_results": {"notes": ["ε∞ is 6.23 and ε₀ is 12.3, and 1/ε∞ − 1/ε₀, as a mean over directions, is 0.0775. The longitudinal polar modes that screen most lie between 13 and 21 meV.", "Electrons, at the zone-boundary point k = (0, 1, 0): the conductivity mass is 0.48, and α uses ⟨√m⟩² = 0.58. Summed over the polar modes, α is 1.70, and with a mean phonon of 16 meV the length √(ħ/2mω) is 20.0 Å. The polaron is bound by 28.7 meV, and its mass is 0.72. With the band's anisotropy, the coupling is taken to add to the polaron's mass as α = 2.08 would in a round band. By direction and band, the masses run from about 0.23 to 1.1 or more, so one mass stands for them only roughly. None of these numbers for the electrons counts as a value, since in r²SCAN+rVV10 another valley at Γ, or a flat stretch of the band, lies within 0.05 eV of their edge, and the model leaves that out.", "Holes, at Γ: the conductivity mass is 0.38, and α uses ⟨√m⟩² = 0.53. Summed over the polar modes, α is 1.62, and with a mean phonon of 16 meV the length √(ħ/2mω) is 21.0 Å. The polaron is bound by 27.2 meV, and its mass is 0.59. With the band's anisotropy, the coupling is taken to add to the polaron's mass as α = 2.30 would in a round band. By direction and band, the masses run from about 0.15 to 1.4 or more, so one mass stands for them only roughly.", "The remaining notes are on the crystal's structure and ground state.", "The ground state's band edges weren't searched for again with spin–orbit coupling, so its gap with that may be too wide."]}, "run_times": {"this_property": ["Our DFT code, r²SCAN+rVV10 finite-difference Γ-point phonons with their ground state (12 atoms, 48 k-points): 13 min on 4 vCPUs (AMD EPYC).", "Our DFT code, r²SCAN DFPT permittivity and Born charges with their ground state (12 atoms, 48 k-points, 256-point k-mesh for the field's response in a reduced basis): 1.9 min on one H100 GPU.", "Our DFT code, r²SCAN+rVV10 single point with band energies, 2 runs (12 atoms, 24 k-points, bands at 56 k-points): 13 to 14 s each on 16 vCPUs (AMD EPYC).", "Our DFT code, r²SCAN+rVV10 single point with band energies, 2 runs (12 atoms, 24 k-points, bands at 4 k-points): 12 s each on 4 vCPUs (AMD EPYC).", "Together these used 60 vCPU-minutes and 1.9 min of an H100."]}}